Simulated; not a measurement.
{"formula": "La4BiSb2Se", "space_group": "P2/m", "property": "Bader charges", "method": {"name": "r²SCAN+rVV10, with Bader's analysis of the density", "program": "our DFT code", "known_error": "In our tests on over 100 crystals, our DFT code's and VASP's mean charges of an element differed by 0.01 e in the median, and by about 0.3 e at most, in perchlorates, where our DFT code's match a calculation with all the electrons."}, "notes": ["A Bader charge is not an oxidation state: in a salt it's usually smaller, and in an alloy it also counts how the atoms share the space.", "Our own script averages the atoms' charges, and gives any maximum of the density on a bond between two like atoms of a non-metal or metalloid to those atoms.", "Electrons between the atoms, as in an electride, count as an atom's unless the density has a maximum there.", "The values leave out spin–orbit coupling."], "values": {"mean_charges_e": {"La": 1.58, "Bi": -1.57, "Sb": -1.66, "Se": -1.43}, "mean_basin_volumes_Å3": {"La": 24.5, "Bi": 45.1, "Sb": 44.1, "Se": 37.1}}, "structure": {"cell": {"a": 7.896, "b": 4.566, "c": 7.893, "beta": 109.47}, "sites": [["La", "2m", 0.2479, 0, 0.7449], ["La", "2n", 0.2507, 0.5, 0.2556], ["Bi", "1a", 0, 0, 0], ["Sb", "1e", 0.5, 0.5, 0], ["Sb", "1g", 0.5, 0, 0.5], ["Se", "1f", 0, 0.5, 0.5]], "relaxed_in": "r²SCAN+rVV10", "starting_structure": "a calculated one from the Alexandria database"}, "ground_state": {"method": "r²SCAN+rVV10", "program": "our DFT code", "energy_above_hull_meV_per_atom": 10, "magnetic_order": "none"}, "run_times": {"this_property": ["Our DFT code, r²SCAN+rVV10 single point with Bader charges (8 atoms, 336 k-points): 20 s on 16 vCPUs (AMD EPYC)."]}}